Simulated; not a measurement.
{"material": "perovskite KTaO₃, as a (001) film at −2% biaxial strain", "wanted": "its permittivity, soft modes and gap, as a capacitor's dielectric", "series": ["perovskite KTaO₃, as a (001) film under biaxial strain: the strain changes", "perovskite KTaO₃, as a (hkl) film at −2% biaxial strain: the film's plane changes", "perovskite ATaO₃, as a (001) film at −2% biaxial strain: A changes", "perovskite KMO₃, as a (001) film at −2% biaxial strain: M changes"], "method": "Plane-wave PAW DFT in VASP 6.6.1 (a patched build, r10), at 0 K and without spin, in a neutral periodic cell, K₄Ta₄O₁₂. It has a cutoff of 600 eV, mostly the GW potentials, a correction for Pulay stress, and 16 k-points, moved a quarter of a step off Γ. The learned potential PET-MAD searched for distortions from 34 shaken starts, in 2 orientations, and PBEsol relaxed its lowest 2 minima and went on from the lowest. Each functional relaxed the atoms and the lattice itself, and went on downhill wherever a vibration at Γ was unstable, alone or with a strain, whose stiffness was taken from the learned potential. So only distortions with this cell's period were tried. The film is a bulk cell with no surfaces, which can stretch and shear out of its plane. Its strain is counted from the stress-free cell's lattice in the same functional, made cubic at its own volume, and is positive in tension. Force constants are by central differences: along all 57 directions in PBEsol, and along the soft and polar ones (13 in r²SCAN+rVV10 and 15 in the LDA) in the others, with PBEsol's between the rest. Optical permittivities and Born charges are by perturbation theory, which VASP doesn't have for meta-GGAs. So each permittivity that is labelled r²SCAN+rVV10 has that functional's structure and forces, but PBEsol's optical part and Born charges on that structure. For fields of 1 MV/cm, the atoms are relaxed at fixed strain under the field's forces on their zero-field Born charges, with the symmetry that the field leaves. Gaps are on a finer mesh through Γ. A hybrid's is for the r²SCAN+rVV10 structure, as PBEsol's gap there plus the hybrid's change from it on a coarse mesh. The dielectric-dependent hybrid is PBE0 with its share of exact exchange set to 1 over PBEsol's mean optical permittivity there.", "definitions": "Permittivities are relative and at fixed strain, for one domain with classical ions at 0 K, and have no part from moving walls, hopping defects or carriers. a, b and c are the conventional axes of the ideal perovskite structure, as this cell deforms them. Where it shears them, values along a, b and c are along the three perpendicular directions that lie nearest to them. A mean is a third of the trace. A numerical range is for every force constant being 0.1 eV/Å² stiffer or softer, and a permittivity is given as over a value where a direction that carries a dipole is too flat to resolve. The permittivity between two fields is the change in electric displacement over the change in field, each applied to the relaxed cell. An axis's soft mode is the lowest transverse vibration that gives at least a tenth of the ions' permittivity along it, or else the one that gives most. Where several give about a tenth, a slight change in the forces can change which that is. Even with no strain, a film's plane can split equal vibrations, and so their share. A negative frequency is an imaginary one. A polar distortion is one that allows a polarisation which the ions on their ideal sites wouldn't, and may be only a dopant's off-centring. Shifts are from the nearest ideal sites, less the anions' mean shift. Their polarisation has no part from the electrons, and includes that of the atoms that move around a dopant or vacancy, which isn't ferroelectricity. Space groups hold within 0.012 Å, and coordinations are Hoppe's effective ones. A cell's framework is the bonds of the cations on Ta's sites, up to 1.3 times each one's mean length. The cell counts as its phase while it keeps most of the ideal framework's bonds, gains few others, and keeps roughly its shape, so it may be tilted, distorted, or rebuilt around a dopant.", "known_errors": ["Against measurements, where the first method is judged by marks that were set beforehand. In these checks alone, a cell with any polar distortion counts as having a 1/ε of 0, since none of the measured crystals is ferroelectric.", "1/ε of titanates and KTaO₃ at room temperature, in r²SCAN+rVV10, PBEsol and the LDA: 5 values are off by a mean 46%, 61% and 32%, or with signs −43%, −61% and −12% (mark 20%). That misses. Scored again afterwards, with each polar cell's own permittivity: 5 values are off by a mean 36%, 42% and 32%, or with signs −33%, −41% and −12%.", "1/ε of rutile, titanates and BaZrO₃ under 50 K, in r²SCAN+rVV10, PBEsol and the LDA: 6 values are off by a mean 32%, 49% and 31%, or with signs −27%, −49% and −2.7% (mark 20%). That misses.", "1/ε between undoped oxides or their axes, in r²SCAN+rVV10, PBEsol and the LDA: 20 changes are off by 23%, 24% and 26% of their mean size (mark 50%); the sign is right in 20, 20 and 20 of 20 (mark 80%). That passes. Scored again afterwards, with each polar cell's own permittivity: 20 changes are off by 24%, 26% and 26% of their mean size; the sign is right in 20, 19 and 20 of 20.", "Whether a crystal, alloy or strained film is ferroelectric when cold, in r²SCAN+rVV10, PBEsol and the LDA: it's right in 17, 15 and 17 of 19 (mark 80%). That passes.", "Anatase's soft mode under strain, with no measurement on strained rutile, in r²SCAN+rVV10, PBEsol and the LDA: 3 changes are off by 113%, 121% and 62% of their mean size (mark 50%); the sign is right in 3, 3 and 3 of 3 (mark 100%). That misses.", "SrTiO₃'s permittivity between ±1 MV/cm at room temperature, from a fit that is probably extrapolated, and which of two directions in rutile a field lowers more, in r²SCAN+rVV10, PBEsol and the LDA: 1 value is off by 39%, 54% and 17%, or with signs 39%, 54% and 17% (mark 30%); the sign is right in 1, 1 and 1 of 1 (mark 100%). That misses.", "Undoped oxides' soft modes at room temperature, in r²SCAN+rVV10, PBEsol and the LDA: 11 values are off by a mean 17%, 27% and 15%, or with signs −14%, −27% and −9% (mark 15%). That misses.", "Lattice constants from rutile to RuO₂, IrO₂ and SnO₂, in r²SCAN+rVV10, PBEsol and the LDA: 6 changes are off by 10%, 17% and 16% of their mean size (mark 20%); the sign is right in 6, 6 and 6 of 6 (mark 100%). That passes.", "Undoped oxides' lattice constants at room temperature, in r²SCAN+rVV10, PBEsol and the LDA: 12 values are off by a mean 0.2%, 0.3% and 1.2%, or with signs −0.2%, −0.3% and −1.2% (mark 0.5%). That passes.", "Undoped oxides' optical permittivity, which for the first method is PBEsol's on its structure, in r²SCAN+rVV10, PBEsol and the LDA: 7 values are off by a mean 15%, 16% and 15%, or with signs 15%, 16% and 15% (mark 10%). That misses.", "Undoped oxides' gaps, mostly optical ones, in HSE06, the dielectric-dependent hybrid, r²SCAN+rVV10, PBEsol and the LDA: 18 values are off by a mean 8%, 6%, 29%, 42% and 40%, or with signs −2.6%, 3.0%, −29%, −42% and −40% (mark 10%); 11 changes are off by 38%, 20%, 38%, 48% and 43% of their mean size (mark 50%); the sign is right in 10, 11, 10, 9 and 10 of 11 (mark 80%). That passes.", "A ferroelectric cell's permittivity is that of one frozen domain. So a dopant or strain that makes it more polar can lower it here, and yet raise it at room temperature, by bringing the Curie point nearer. No such permittivity has a check against measurements.", "A finer k-mesh moved a soft mode's force constant by up to 0.1 eV/Å² in rutile, anatase and SrTiO₃, which is about 3% of a permittivity of 100, and 30% of one of 1,000. Equivalent axes can differ by as much. Four cases were repeated whole on finer meshes, which moved their gaps by under 1%.", "In the first 63 repeats in Quantum ESPRESSO, with other potentials, PBEsol's 1/ε differed by a median 3%. Soft crystals differed more: KTaO₃'s permittivity was about 330 here and 2,500 there, and BaO's 109 and 75.", "The learned potential slightly favours polar forms. Of the first 135 cells that were searched again from another seed, two ended lower, by 1 and 4 meV per formula unit. "], "doubts": ["Some of these results are doubtful; see the notes after them."], "static_permittivity_along_a_b_c": {"r²SCAN+rVV10": [45.9, 45.9], "PBEsol": [49.4, 49.4], "LDA": [48.7, 48.7]}, "optical_permittivity_along_a_b_c": {"PBEsol on the r²SCAN+rVV10 structure": [5.29, 5.29, 4.91], "PBEsol": [5.28, 5.28, 4.86], "LDA": [5.34, 5.34, 5.01]}, "normal to the film": {"static_permittivity's_numerical_range": {"r²SCAN+rVV10": [30.5, 31.2], "PBEsol": [27.3, 27.9], "LDA": [35.6, 36.7]}}, "its_share_of_the_ions'_permittivity": {"r²SCAN+rVV10": [0.54, 0.54, 0.13], "PBEsol": [0.51, 0.51, 0.88], "LDA": [0.61, 0.61, 0.13]}, "the_cell's_lowest_and_highest_optical_vibration_per_cm": {"PBEsol": [86, 972]}, "gap_eV": {"r²SCAN+rVV10": 2.77, "PBEsol": 2.25, "LDA": 2.23, "HSE06": 3.75, "dielectric-dependent hybrid": 4.02}, "dielectric-dependent_hybrid's_share_of_exact_exchange": 0.194, "space_group": {"r²SCAN+rVV10": "P4mm, with a polar distortion", "PBEsol": "P4mm, with a polar distortion", "LDA": "P4mm, with a polar distortion"}, "a_b_c_A": {"r²SCAN+rVV10": [3.902, 3.902, 4.049], "PBEsol": [3.907, 3.907, 4.06], "LDA": [3.878, 3.878, 4.013]}, "angles_deg": {"r²SCAN+rVV10": [90.0, 90.0, 90.0], "PBEsol": [90.0, 90.0, 90.0], "LDA": [90.0, 90.0, 90.0]}, "volume_per_formula_unit_A3": {"r²SCAN+rVV10": 61.66, "PBEsol": 61.97, "LDA": 60.36}, "mean_polar_shift_of_Ta_along_a_b_c_A": {"r²SCAN+rVV10": [0.0, 0.0, -0.124], "PBEsol": [0.0, 0.0, -0.134], "LDA": [0.0, 0.0, -0.116]}, "mean_angle_at_the_anions_that_join_octahedra_deg": {"r²SCAN+rVV10": 175.0, "PBEsol": 174.6, "LDA": 175.1}, "as_a_film": {"normal_along_a_b_c": [0.0, 0.0, 1.0], "mean_stress_in_the_plane_GPa": {"r²SCAN+rVV10": -10.2, "PBEsol": -9.3, "LDA": -10.5}, "energy_over_the_stress-free_cell_meV_per_formula_unit": {"r²SCAN+rVV10": 82.6, "PBEsol": 76.1, "LDA": 84.2}}, "what_explains_them_in_r²SCAN+rVV10": {"by_element": {"K": {"mean_bond_A": 2.789, "shortest_bond_A": 2.756, "coordination": 11.9, "largest_shift_A": 0.07, "mean_PBEsol_born_charge_along_a_b_c_e": [1.16, 1.16, 1.17]}, "Ta": {"mean_bond_A": 1.962, "shortest_bond_A": 1.907, "coordination": 5.7, "largest_shift_A": 0.12, "mean_PBEsol_born_charge_along_a_b_c_e": [8.57, 8.57, 7.38]}, "O": {"largest_shift_A": 0.01, "mean_PBEsol_born_charge_along_a_b_c_e": [-3.24, -3.24, -2.85]}}, "framework's_bonds": {"ideal": 24, "lost": 0, "new": 0}, "valence_edge": {"over_the_mean_potential_at_the_oxygen_cores_eV": 122.27, "elements'_shares": {"O": 1.0}}, "conduction_edge": {"over_the_mean_potential_at_the_oxygen_cores_eV": 125.04, "elements'_shares": {"Ta": 0.94}}}, "changes": {"from": "perovskite KTaO₃, as a (001) film at 0% biaxial strain", "1000 over the static permittivity normal to the film": {"r²SCAN+rVV10": 27.8, "PBEsol": 33.1, "LDA": 21.4, "methods_agree_on_the_sign": "yes"}, "1000 over the mean static permittivity": {"r²SCAN+rVV10": 20.0, "PBEsol": 20.7, "LDA": 16.3, "methods_agree_on_the_sign": "yes"}, "the gap, in eV": {"r²SCAN+rVV10": 0.15, "PBEsol": 0.13, "LDA": 0.13, "HSE06": 0.17, "dielectric-dependent hybrid": 0.26, "methods_agree_on_the_sign": "yes"}}, "r²SCAN+rVV10_structure": {"cell_A": [[3.902, 3.902, 0.0], [3.902, -3.902, 0.0], [0.0, 0.0, -8.097]], "fractional_positions": {"K": "0.0000 0.0000 0.5043; 0.0000 0.0000 0.0043; 0.5000 0.5000 0.5043; 0.5000 0.5000 0.0043", "Ta": "0.0000 0.5000 0.7604; 0.0000 0.5000 0.2604; 0.5000 0.0000 0.7604; 0.5000 0.0000 0.2604", "O": "0.0000 0.5000 0.4959; 0.0000 0.5000 0.9959; 0.2500 0.2500 0.7447; 0.5000 0.0000 0.4959; 0.2500 0.2500 0.2447; 0.5000 0.0000 0.9959; 0.2500 0.7500 0.7447; 0.2500 0.7500 0.2447; 0.7500 0.2500 0.7447; 0.7500 0.7500 0.7447; 0.7500 0.2500 0.2447; 0.7500 0.7500 0.2447"}}, "notes_on_the_results": {"doubts": ["In r²SCAN+rVV10, PBEsol and the LDA the cell is polar, so its permittivity may be a frozen ferroelectric's, and far from that at room temperature."]}, "run_times": ["a search with the learned potential PET-MAD, 2 runs (20 atoms): 54 to 94 s each on 16 vCPUs (AMD EPYC, Intel Xeon).", "PBEsol relaxation in VASP, 5 runs (20 atoms): 179 to 516 s each on 16 vCPUs (AMD EPYC, Intel Xeon).", "PBEsol forces on displaced atoms in VASP, 2 runs (20 atoms): 520 to 646 s each on 16 vCPUs (AMD EPYC, Intel Xeon).", "r²SCAN+rVV10 relaxation in VASP, 2 runs (20 atoms): 527 to 788 s each on 16 vCPUs (AMD EPYC, Intel Xeon).", "PBEsol permittivity and Born charges by perturbation theory in VASP, 3 runs (20 atoms): 404 to 638 s each on 16 vCPUs (AMD EPYC, Intel Xeon).", "r²SCAN+rVV10 forces on displaced atoms in VASP, 5 runs (20 atoms): 503 to 770 s each on 16 vCPUs (AMD EPYC, Intel Xeon).", "r²SCAN+rVV10 relaxation under constant forces in VASP, 2 runs (20 atoms): 534 to 624 s each on 16 vCPUs (AMD EPYC, Intel Xeon).", "r²SCAN+rVV10 levels on a fine mesh in VASP (20 atoms): 267 s on 16 vCPUs (Intel Xeon).", "PBEsol relaxation under constant forces in VASP, 2 runs (20 atoms): 145 to 214 s each on 16 vCPUs (AMD EPYC, Intel Xeon).", "PBEsol levels on a fine mesh in VASP, 3 runs (20 atoms): 160 to 189 s each on 16 vCPUs (AMD EPYC, Intel Xeon).", "LDA relaxation in VASP, 2 runs (20 atoms): 279 to 404 s each on 16 vCPUs (AMD EPYC).", "LDA forces on displaced atoms in VASP, 4 runs (20 atoms): 111 to 363 s each on 16 vCPUs (AMD EPYC).", "LDA permittivity and Born charges by perturbation theory in VASP (20 atoms): 457 s on 16 vCPUs (AMD EPYC).", "LDA relaxation under constant forces in VASP, 2 runs (20 atoms): 174 to 208 s each on 16 vCPUs (AMD EPYC).", "LDA levels on a fine mesh in VASP (20 atoms): 173 s on 16 vCPUs (AMD EPYC).", "HSE06 single point in VASP, 2 runs (20 atoms): 420 to 813 s each on 32 vCPUs (AMD EPYC).", "dielectric-dependent hybrid single point in VASP (20 atoms): 252 s on 32 vCPUs (Intel Xeon)."]}